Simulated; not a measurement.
{"formula": "CsDyCdSe3", "space_group": "Cmcm", "property": "infrared spectrum", "method": {"name": "r²SCAN+rVV10, from the harmonic vibrations at Γ and the Born charges, with the response to a field in r²SCAN", "program": "our DFT code", "known_error": "In our tests of r²SCAN on 200 measured infrared and Raman lines of 41 crystals, half of the frequencies were within 1.6% and nine in ten within 7%, soft ones worst, but no intensity was compared with a measurement; none of those tests used our PAW files with 4f in the core."}, "notes": ["By symmetry, the optical modes are 5Ag + 4B1g + B2g + 5B3g, seen in Raman spectra alone; 6B1u + 6B2u + 4B3u, seen in infrared spectra alone; and 2Au, seen in neither.", "Only a few kinds of bond are examined in naming a mode's motion, so it may also stretch others.", "The lines are at their harmonic, transverse frequencies. Stability away from Γ wasn't calculated. Intensities are areas, averaged over directions and for a mole of the formula as it's written. A relative one has the largest as 100, and is null where symmetry forbids the line. Brackets give the direction of the field that is absorbed. Only the main shares of the kinetic energy are given.", "The remaining notes are on the crystal's structure and ground state.", "Dy is calculated as trivalent, with its 4f electrons held in the core, so their moment and levels are left out. Its PAW file is pslibrary's, regenerated with an added f projector that was set by agreement with VASP.", "The gap in r²SCAN+rVV10 is usually too narrow, but the 4f levels that are left out, above all Pr's and Tb's, can really lie inside a wide gap, and make the real one narrower still."], "caution": "Some of these results are doubtful; see the notes after them.", "structure": {"cell": {"a": 4.239, "b": 15.825, "c": 11.058}, "sites": [["Cs", "4c", 0, 0.257, 0.25], ["Dy", "4a", 0, 0, 0], ["Cd", "4c", 0, 0.543, 0.25], ["Se", "4c", 0, 0.9407, 0.25], ["Se", "8f", 0, 0.3792, 0.5439]], "relaxed_in": "r²SCAN+rVV10", "starting_structure": "a measured one from the Crystallography Open Database"}, "values": {"infrared_active_lines": 16, "strongest_line_cm-1": 113, "its_intensity_km_per_mol": 332, "total_intensity_km_per_mol": 937, "highest_polar_longitudinal_frequency_cm-1": 222, "lines": [{"frequency_cm-1": 38, "symmetry": "B1u (∥ c)", "relative_intensity": 0, "raman_active": false, "kinetic_energy": "Cs 38%, Dy 34%, Se 26%"}, {"frequency_cm-1": 43, "symmetry": "Ag", "relative_intensity": null, "raman_active": true, "kinetic_energy": "Cd 40%, Cs 35%, Se 25%"}, {"frequency_cm-1": 43, "symmetry": "B1g", "relative_intensity": null, "raman_active": true, "kinetic_energy": "Cs 82%"}, {"frequency_cm-1": 50, "symmetry": "B3g", "relative_intensity": null, "raman_active": true, "kinetic_energy": "Cs 98%"}, {"frequency_cm-1": 50, "symmetry": "Au", "relative_intensity": null, "raman_active": false, "kinetic_energy": "Dy 57%, Se 43%"}, {"frequency_cm-1": 53, "symmetry": "B3u (∥ a)", "relative_intensity": 0, "raman_active": false, "kinetic_energy": "Cs 76%, Dy 16%"}, {"frequency_cm-1": 55, "symmetry": "B1u (∥ c)", "relative_intensity": 4, "raman_active": false, "kinetic_energy": "Cs 41%, Se 29%, Dy 27%"}, {"frequency_cm-1": 63, "symmetry": "B2u (∥ b)", "relative_intensity": 3, "raman_active": false, "kinetic_energy": "Dy 30%, Se 29%, Cd 27%"}, {"frequency_cm-1": 66, "symmetry": "B1g", "relative_intensity": null, "raman_active": true, "kinetic_energy": "Cd 61%, Se 22%, Cs 17%"}, {"frequency_cm-1": 71, "symmetry": "B3u (∥ a)", "relative_intensity": 0, "raman_active": false, "kinetic_energy": "Cd 53%, Se 28%, Dy 16%"}, {"frequency_cm-1": 75, "symmetry": "Ag", "relative_intensity": null, "raman_active": true, "kinetic_energy": "Cs 64%, Cd 21%"}, {"frequency_cm-1": 76, "symmetry": "B3g", "relative_intensity": null, "raman_active": true, "kinetic_energy": "Cd 50%, Se 49%"}, {"frequency_cm-1": 79, "symmetry": "B2u (∥ b)", "relative_intensity": 9, "raman_active": false, "kinetic_energy": "Cs 64%, Cd 22%"}, {"frequency_cm-1": 91, "symmetry": "B1u (∥ c)", "relative_intensity": 12, "raman_active": false, "kinetic_energy": "Dy 44%, Se 28%, Cd 27%"}, {"frequency_cm-1": 103, "symmetry": "B2u (∥ b)", "relative_intensity": 0, "raman_active": false, "kinetic_energy": "Dy 81%, Se 15%"}, {"frequency_cm-1": 113, "symmetry": "Au", "relative_intensity": null, "raman_active": false, "kinetic_energy": "Se 57%, Dy 43%"}, {"frequency_cm-1": 113, "symmetry": "B3u (∥ a)", "relative_intensity": 100, "raman_active": false, "kinetic_energy": "Se 56%, Dy 43%"}, {"frequency_cm-1": 115, "symmetry": "B2g", "relative_intensity": null, "raman_active": true, "kinetic_energy": "Se 100%"}, {"frequency_cm-1": 117, "symmetry": "B1g", "relative_intensity": null, "raman_active": true, "kinetic_energy": "Se 98%"}, {"frequency_cm-1": 127, "symmetry": "B1u (∥ c)", "relative_intensity": 91, "raman_active": false, "kinetic_energy": "Se 61%, Dy 28%"}, {"frequency_cm-1": 133, "symmetry": "B3g", "relative_intensity": null, "raman_active": true, "kinetic_energy": "Se 96%"}, {"frequency_cm-1": 144, "symmetry": "B1u (∥ c)", "relative_intensity": 2, "raman_active": false, "kinetic_energy": "Se 63%, Dy 37%"}, {"frequency_cm-1": 146, "symmetry": "Ag", "relative_intensity": null, "raman_active": true, "kinetic_energy": "Se 98%"}, {"frequency_cm-1": 156, "symmetry": "B2u (∥ b)", "relative_intensity": 11, "raman_active": false, "kinetic_energy": "Se 52%, Dy 47%"}, {"frequency_cm-1": 166, "symmetry": "Ag", "relative_intensity": null, "raman_active": true, "kinetic_energy": "Se 74%, Cd 26%", "motion": "stretches Cd–Se"}, {"frequency_cm-1": 167, "symmetry": "B2u (∥ b)", "relative_intensity": 4, "raman_active": false, "kinetic_energy": "Se 92%"}, {"frequency_cm-1": 168, "symmetry": "B3g", "relative_intensity": null, "raman_active": true, "kinetic_energy": "Se 99%"}, {"frequency_cm-1": 169, "symmetry": "B1g", "relative_intensity": null, "raman_active": true, "kinetic_energy": "Se 72%, Cd 28%", "motion": "stretches Cd–Se"}, {"frequency_cm-1": 170, "symmetry": "B3u (∥ a)", "relative_intensity": 19, "raman_active": false, "kinetic_energy": "Se 72%, Cd 28%", "motion": "stretches Cd–Se"}, {"frequency_cm-1": 184, "symmetry": "Ag", "relative_intensity": null, "raman_active": true, "kinetic_energy": "Se 88%", "motion": "stretches Cd–Se"}, {"frequency_cm-1": 201, "symmetry": "B2u (∥ b)", "relative_intensity": 15, "raman_active": false, "kinetic_energy": "Se 62%, Cd 26%", "motion": "stretches Cd–Se"}, {"frequency_cm-1": 212, "symmetry": "B3g", "relative_intensity": null, "raman_active": true, "kinetic_energy": "Se 56%, Cd 44%", "motion": "stretches Cd–Se"}, {"frequency_cm-1": 213, "symmetry": "B1u (∥ c)", "relative_intensity": 12, "raman_active": false, "kinetic_energy": "Se 55%, Cd 40%", "motion": "stretches Cd–Se"}]}, "ground_state": {"method": "r²SCAN+rVV10", "program": "our DFT code", "energy_above_hull_meV_per_atom": 0, "magnetic_order_without_4f_moments": "none"}, "notes_on_the_results": {"notes": ["The second strongest line, at 127 cm⁻¹, is 91% as strong as the strongest, so a small error could make them change places.", "The Born charges, as means over directions and each element's atoms, are 1.41 for Cs, 3.55 for Dy, 1.58 for Cd and −2.18 for Se. A line's dipole needn't follow from the mean Born charges, since their principal values run from 1.09 to 1.85 for Cs, from 1.78 to 4.56 for Dy, from 0.90 to 1.96 for Cd and from −3.22 to −1.24 for Se."]}, "run_times": {"this_property": ["Our DFT code, r²SCAN+rVV10 finite-difference Γ-point phonons with their ground state (12 atoms, 40 k-points): 5.7 min on 16 vCPUs (AMD EPYC).", "Our DFT code, r²SCAN DFPT permittivity and Born charges with their ground state (12 atoms, 40 k-points, 80-point k-mesh for the field's response in a reduced basis): 3.3 min on 16 vCPUs (Intel Xeon).", "Together these used 2.4 vCPU-hours."]}}